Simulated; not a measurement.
{"material": "P4₂/n Ag₄SiO₄(111) on I-42d CaGeN₂(100)", "family": "junctions of semiconductors and insulators", "design": {"substrate": "CaGeN2", "film": "Ag4SiO4", "fit": 1}, "method": "One abrupt interface between two stoichiometric slabs in vacuum, at 0 K, with the film strained to the substrate. Indices are on the axes of each space group's standard setting. Each crystal was relaxed beforehand in r²SCAN+rVV10 in VASP. The learned potential PET-MAD ranked its faces and endings, and with D3 chose the arrangement, and but for magnetic metals and some other magnets set the film's thinning and inner displacements and each slab's far face, which DFT holds as they are. r²SCAN+rVV10 in our DFT code (PAW, 480 eV, dipole correction) relaxed up to 6 Å on each side of the interface, and the same atoms of each slab alone, for up to three pairs of endings. The values are those of the pair with the highest work of separation less the cost of its two cuts, which is the potential's less what the bare slabs gain in DFT. Band edges are those of the unstrained bulk crystals in HSE06, plus any spin–orbit shift from r²SCAN in VASP, lined up by the atoms' potentials in each slab's middle, and followed to the interface along any field there.", "check_against_measurements": {"summary": "The valence offsets were compared with published measurements on 103 pairs, whatever face was measured, and the conduction offsets on 40, many of them derived from measured gaps. They were 0.91 and 0.93 eV off (root mean square). Half of the valence offsets were within 0.38 eV, but 19 missed by over 1 eV, and the worst by 3.9 eV. Sorted afterwards, those with a face that is said to be made neutral by a partly filled plane, or with a warning of a field, did no better than predicting no change, and those with a gap of over 6 eV were about 1.2 eV off. The work and the dipole are unchecked. About a fifth of the library was added after this comparison: most of its magnets, ordered alloys and semimetals, every crystal of over 24 atoms, and those with Pr, Nd or a noble gas.", "properties": {"valence offset": {"bar": "missed, with a mean error in a change of 0.92 eV, against a bar of 0.35 and 1.76 for predicting no change", "least_change_taken_as_resolved": "0.95 eV"}, "conduction offset": {"bar": "missed, with a mean error in a change of 0.70 eV, against a bar of 0.35 and 1.42 for predicting no change", "least_change_taken_as_resolved": "0.95 eV"}}}, "warnings": ["Nothing tests how far the two crystals would react in time, or whether this interface could be grown. Other faces, endings or oxygen contents can give very different values."], "caution": "Some of these results are doubtful; see the notes after them.", "substrate": {"formula": "CaGeN2", "space_group": "I-42d", "lattice_lengths_A": [5.435, 5.435, 7.067], "face": "(100)", "cells_in_the_ending": 1, "outer_planes_before_relaxing": "N, N at 0.4 Å, Ca₂Ge₂ at 1.4 Å, N at 2.3 Å (the cut goes through a plane of N₂, and leaves it partly filled, with N)", "on_the_relaxed_bare_face": "each element's outermost atom lies at a depth of 0.0 Å for N, 0.4 Å for Ca and 0.9 Å for Ge", "hse06_gap_eV": 4.01, "r2scan_rvv10_gap_without_spin_orbit_coupling_eV": 3.28, "spin_orbit_coupling_included": true, "bare_ionisation_energy_eV": 6.18, "bare_electron_affinity_eV": 2.17}, "film": {"formula": "Ag4SiO4", "space_group": "P4_2/n", "lattice_lengths_A": [7.396, 7.396, 4.676], "face": "(111)", "cells_in_the_ending": 1, "outer_planes_before_relaxing": "O, AgO at 0.6 Å, AgSiO at 1.0 Å, AgO at 1.4 Å", "on_the_relaxed_bare_face": "each element's outermost atom lies at a depth of 0.0 Å for O, 0.4 Å for Ag and 1.0 Å for Si", "note": "The lattice lengths are the unstrained crystal's, and the bare levels the strained film's.", "hse06_gap_eV": 1.8, "r2scan_rvv10_gap_without_spin_orbit_coupling_eV": 0.93, "spin_orbit_coupling_included": true, "bare_ionisation_energy_eV": 6.35, "bare_electron_affinity_eV": 4.55}, "fit": "1 cell of Ag₄SiO₄(111) on 2 of CaGeN₂(100), with [01-1] along [011], in 76.8 Å² and 238 atoms; the film is strained by +3.9% and +0.7% in the plane and −3.1% along its normal", "values": {"valence_offset_eV": -0.86, "conduction_offset_eV": -3.08, "work_of_separation_J_per_m2": 2.41, "shortest_distance_across_A": 1.87, "interface_dipole_eV": -0.7, "alignment": "staggered (type II), with the lower conduction edge in Ag₄SiO₄ and the higher valence edge in CaGeN₂"}, "standard_errors": {"valence_offset_eV": 0.07, "conduction_offset_eV": 0.07, "interface_dipole_eV": 0.07}, "definitions": {"valence_offset_eV": "The film's valence edge less the substrate's.", "conduction_offset_eV": "The film's conduction edge less the substrate's.", "work_of_separation_J_per_m2": "The energy to part the interface into two relaxed slabs, with the film still strained.", "shortest_distance_across_A": "The shortest distance between an atom of the substrate and one of the film.", "interface_dipole_eV": "How far joining raises the film's levels against the substrate's, from where a common vacuum level puts them.", "standard_errors": "Rough allowances for tied endings, a field in a slab, charge in r²SCAN's bands or a semimetal's gap on the k-mesh. They aren't statistical, and leave out the method's own error."}, "search": ["the learned potential PET-MAD, with D3's dispersion, relaxed 64 placings of 2 pairs of endings, and has a work of separation of 2.45 J/m² for this one", "CaGeN₂ ends, before relaxing and in one cell of its face, in N, N at 0.4 Å, Ca₂Ge₂ at 1.4 Å, N at 2.3 Å (the cut goes through a plane of N₂, and leaves it partly filled, with N)", "Ag₄SiO₄ ends, before relaxing and in one cell of its face, in O, AgO at 0.6 Å, AgSiO at 1.0 Å, AgO at 1.4 Å"], "other_endings": [], "bonding": "shortest distance across 1.87 Å (O–Ge, the film's atom first); contacts within 1.17 times their covalent radii and 0.7 Å of both atoms' shortest: O–Ge 2.6 per nm² at 1.87 Å, Ag–N 7.8 per nm² at 2.10–2.32 Å, O–Ca 7.8 per nm² at 2.34–2.49 Å, Ag–Ge 1.3 per nm² at 2.89 Å, Si–Ca 1.3 per nm² at 3.00 Å", "structure": {"cell_A": [[5.435, 7.067, 0.0], [-5.435, 7.067, 0.0], [0.0, 0.0, 56.0]], "symbols": "N N Ca Ca Ge Ge N N N N Ca Ca Ge Ge N N N N Ca Ca Ge Ge N N N N Ca Ca Ge Ge N N N N Ca Ca Ge Ge N N N N Ca Ca Ge Ge N N N N Ca Ca Ge Ge N N N N Ca Ca Ge Ge N N N N Ca Ca Ge Ge N N N N Ca Ca Ge Ge N N N N Ca Ca Ge Ge N N N N Ca Ca Ge Ge N N N N Ca Ca Ge Ge N N N N Ca Ca Ge Ge N N O Ag O O Ag Si O Ag Ag Ag Ag O Si Ag O O Ag O O Ag O O Ag Si O Ag Ag Ag Ag O Si Ag O O Ag O O Ag O O Ag Si O Ag Ag Ag Ag O Si Ag O O Ag O O Ag O O Ag Si O Ag Ag Ag Ag O Si Ag O O Ag O O Ag O O Ag Si O Ag Ag Ag Ag O Si Ag O O Ag O O Ag O O Ag Si O Ag Ag Ag Ag O Si Ag O O Ag O O Ag O O Ag Si O Ag Ag Ag Ag O Si Ag O O Ag O", "substrate_atoms": 112, "positions_from_the_learned_potential_A": [[-2.16, 7.13, 6.94], [1.67, 2.83, 6.96], [-0.01, 0.14, 7.74], [2.94, 5.05, 7.67], [0.42, 3.28, 8.11], [-2.64, 8.63, 7.77], [-1.18, 9.68, 8.6], [0.99, 4.64, 9.16], [-3.59, 8.3, 9.39], [4.08, 6.22, 9.64], [-2.73, 10.51, 10.5], [-0.04, 1.64, 10.68], [-2.74, 7.1, 10.56], [-0.03, 5.35, 10.58], [1.32, 6.24, 11.5], [-1.81, 7.87, 11.99], [-0.93, 11.42, 11.88], [1.36, 2.65, 12.36], [0.0, 0.0, 13.29], [2.72, 5.3, 13.29], [0.0, 3.53, 13.29], [-2.72, 8.83, 13.29], [-1.36, 9.72, 14.22], [0.93, 4.42, 14.65], [-3.65, 7.95, 14.65], [4.08, 6.18, 15.08], [2.72, 3.53, 16.01], [0.0, 1.77, 16.01], [-2.72, 7.07, 16.01], [0.0, 5.3, 16.01], [1.36, 6.18, 16.94], [-1.79, 7.95, 17.37], [-0.93, 11.48, 17.37], [1.36, 2.65, 17.8], [0.0, 0.0, 18.73], [2.72, 5.3, 18.73], [-0.0, 3.53, 18.73], [-2.72, 8.83, 18.73], [-1.36, 9.72, 19.66], [0.94, 4.4, 20.09], [-3.65, 7.9, 20.06], [4.06, 6.06, 20.51], [-2.59, 10.73, 21.47], [0.12, 2.0, 21.4], [-2.7, 7.07, 21.45], [0.02, 5.36, 21.42], [1.35, 6.26, 22.38], [-1.8, 8.09, 22.71], [-0.9, 11.59, 22.89], [1.51, 2.94, 23.37], [-0.09, 13.98, 24.13], [2.56, 5.04, 24.4], [-0.09, 3.58, 23.98], [-2.73, 8.78, 24.16], [-1.36, 9.61, 25.1], [-3.5, 7.49, 25.2], [3.27, 7.13, 6.94], [1.67, 9.9, 6.96], [-0.01, 7.21, 7.74], [-2.5, 5.05, 7.67], [0.42, 10.35, 8.11], [2.79, 8.63, 7.77], [-1.18, 2.61, 8.6], [0.99, 11.71, 9.16], [1.84, 8.3, 9.39], [-1.36, 6.22, 9.64], [2.7, 10.51, 10.5], [-0.04, 8.71, 10.68], [2.69, 7.1, 10.56], [-0.03, 12.41, 10.58], [-4.12, 6.24, 11.5], [3.62, 7.87, 11.99], [-0.93, 4.35, 11.88], [1.36, 9.72, 12.36], [-0.0, 7.07, 13.29], [-2.72, 5.3, 13.29], [0.0, 10.6, 13.29], [2.72, 8.83, 13.29], [-1.36, 2.65, 14.22], [0.93, 11.48, 14.65], [1.79, 7.95, 14.65], [-1.36, 6.18, 15.08], [-2.72, 3.53, 16.01], [-0.0, 8.83, 16.01], [2.72, 7.07, 16.01], [-0.0, 12.37, 16.01], [-4.08, 6.18, 16.94], [3.65, 7.95, 17.37], [-0.93, 4.42, 17.37], [1.36, 9.72, 17.8], [-0.0, 7.07, 18.73], [-2.72, 5.3, 18.73], [-0.0, 10.6, 18.73], [2.72, 8.83, 18.73], [-1.36, 2.65, 19.66], [0.95, 11.45, 20.1], [1.81, 7.87, 20.01], [-1.31, 6.27, 20.49], [2.68, 10.53, 21.52], [0.03, 8.69, 21.43], [2.75, 7.05, 21.41], [0.05, 12.37, 21.45], [-4.02, 6.14, 22.4], [3.72, 8.18, 22.5], [-0.96, 4.34, 22.61], [1.31, 9.62, 23.42], [0.13, 7.4, 24.43], [-2.71, 5.3, 24.64], [-0.11, 10.54, 24.16], [2.88, 8.74, 24.03], [-1.21, 2.55, 24.91], [2.52, 7.32, 25.11], [2.51, 5.4, 49.06], [4.18, 6.46, 48.65], [-0.03, 4.7, 48.31], [0.67, 7.27, 48.36], [0.05, 2.63, 48.22], [1.24, 5.76, 48.12], [0.42, 0.56, 48.2], [2.45, 8.58, 48.0], [-1.13, 7.9, 47.43], [-1.85, 5.16, 47.35], [-0.41, 11.56, 46.76], [1.75, 5.59, 46.53], [-4.3, 7.37, 46.73], [2.32, 3.48, 46.35], [-3.77, 5.8, 46.66], [-3.02, 8.37, 46.52], [3.47, 6.63, 45.83], [2.35, 8.96, 45.83], [-0.03, 0.55, 45.6], [-1.31, 2.93, 45.37], [-0.14, 8.09, 45.05], [0.54, 10.65, 44.91], [-0.04, 5.96, 44.92], [1.11, 9.12, 44.78], [0.46, 3.85, 44.71], [-3.15, 5.35, 44.57], [-1.26, 11.26, 43.99], [-2.0, 8.43, 44.03], [-0.06, 0.17, 43.5], [1.71, 8.77, 43.3], [1.08, 3.57, 43.22], [2.27, 6.69, 43.07], [-3.81, 9.1, 43.1], [2.36, 4.56, 42.92], [-1.95, 2.62, 42.55], [-3.07, 4.92, 42.46], [-0.17, 3.8, 42.17], [-1.29, 6.09, 42.07], [-0.16, 11.23, 41.72], [-4.86, 6.7, 41.53], [-0.08, 9.1, 41.56], [1.12, 12.22, 41.41], [0.48, 7.02, 41.34], [-3.19, 8.56, 41.13], [4.18, 7.38, 40.66], [-1.98, 11.54, 40.6], [-0.06, 3.31, 40.12], [1.71, 11.91, 39.92], [1.08, 6.71, 39.84], [2.27, 9.83, 39.7], [1.62, 5.17, 39.72], [2.36, 7.7, 39.54], [-1.95, 5.76, 39.17], [-3.07, 8.06, 39.08], [-0.17, 6.94, 38.8], [-1.29, 9.23, 38.69], [-0.16, 0.23, 38.34], [0.57, 2.77, 38.16], [-0.08, 12.24, 38.19], [-4.32, 8.29, 38.04], [0.48, 10.16, 37.96], [2.25, 4.64, 37.75], [-1.26, 3.45, 37.28], [3.45, 7.61, 37.22], [-0.06, 6.45, 36.75], [-3.72, 7.98, 36.54], [1.08, 9.85, 36.47], [-3.16, 5.9, 36.32], [1.62, 8.31, 36.35], [2.36, 10.84, 36.17], [-1.95, 8.9, 35.8], [2.36, 4.14, 35.71], [-0.17, 10.08, 35.42], [-1.29, 12.37, 35.32], [-0.16, 3.37, 34.96], [0.57, 5.91, 34.78], [-0.08, 1.25, 34.81], [1.12, 4.37, 34.66], [0.48, 13.3, 34.59], [2.25, 7.78, 34.38], [-1.26, 6.59, 33.9], [-1.98, 3.68, 33.85], [-0.06, 9.59, 33.37], [1.71, 4.05, 33.17], [-4.35, 5.93, 33.09], [-3.16, 9.04, 32.94], [1.62, 11.45, 32.97], [-3.08, 6.91, 32.79], [3.49, 4.97, 32.42], [2.36, 7.28, 32.33], [-0.17, 13.22, 32.04], [4.14, 8.45, 31.94], [-0.16, 6.51, 31.59], [0.57, 9.05, 31.4], [-0.08, 4.39, 31.44], [1.12, 7.51, 31.29], [0.48, 2.31, 31.21], [2.25, 10.92, 31.0], [-1.25, 9.92, 30.53], [-1.96, 7.05, 30.66], [-0.03, 12.81, 29.95], [1.65, 7.25, 29.75], [1.1, 1.91, 29.73], [2.07, 5.13, 29.43], [-3.68, 7.48, 29.65], [-3.11, 10.05, 29.35], [3.36, 8.41, 29.23], [-3.03, 4.93, 26.97], [-0.12, 1.87, 28.66], [-1.69, 4.87, 29.11], [0.57, 10.15, 27.64], [-0.11, 12.69, 27.85], [-0.36, 8.09, 28.63], [0.82, 11.62, 27.06], [0.02, 6.89, 26.72], [-2.57, 7.17, 27.35], [3.82, 6.79, 26.79], [-2.11, 9.97, 27.18], [0.69, 1.48, 26.63], [0.46, 11.82, 25.38], [0.63, 5.37, 26.7], [1.71, 8.59, 26.72], [0.0, 4.47, 27.85], [2.21, 5.03, 26.68], [-1.58, 3.04, 27.01], [0.14, 5.05, 25.09]], "relaxed_positions_A": [[-2.16, 7.13, 6.94], [1.67, 2.83, 6.96], [-0.01, 0.14, 7.74], [2.94, 5.05, 7.67], [0.42, 3.28, 8.11], [-2.64, 8.63, 7.77], [-1.18, 9.68, 8.6], [0.99, 4.64, 9.16], [-3.59, 8.3, 9.39], [4.08, 6.22, 9.64], [-2.73, 10.51, 10.5], [-0.04, 1.64, 10.68], [-2.74, 7.1, 10.56], [-0.03, 5.35, 10.58], [1.32, 6.24, 11.5], [-1.81, 7.87, 11.99], [-0.93, 11.42, 11.88], [1.36, 2.65, 12.36], [0.0, 0.0, 13.29], [2.72, 5.3, 13.29], [0.0, 3.53, 13.29], [-2.72, 8.83, 13.29], [-1.36, 9.72, 14.22], [0.93, 4.42, 14.65], [-3.65, 7.95, 14.65], [4.08, 6.18, 15.08], [2.72, 3.53, 16.01], [0.0, 1.77, 16.01], [-2.72, 7.07, 16.01], [0.0, 5.3, 16.01], [1.36, 6.18, 16.94], [-1.79, 7.95, 17.37], [-0.93, 11.48, 17.37], [1.36, 2.65, 17.8], [0.0, 0.0, 18.73], [2.72, 5.3, 18.73], [0.0, 3.53, 18.73], [-2.72, 8.83, 18.73], [-1.36, 9.72, 19.66], [0.95, 4.4, 20.1], [-3.66, 7.91, 20.06], [4.07, 6.06, 20.53], [-2.61, 10.72, 21.48], [0.11, 2.01, 21.39], [-2.71, 7.06, 21.45], [0.03, 5.37, 21.41], [1.37, 6.24, 22.4], [-1.83, 8.11, 22.72], [-0.93, 11.61, 22.91], [1.41, 2.9, 23.39], [-0.1, 13.91, 24.08], [2.54, 4.99, 24.43], [-0.16, 3.61, 23.98], [-2.79, 8.76, 24.16], [-1.46, 9.64, 25.12], [-3.55, 7.45, 25.17], [3.27, 7.13, 6.94], [1.67, 9.9, 6.96], [-0.01, 7.21, 7.74], [-2.5, 5.05, 7.67], [0.42, 10.35, 8.11], [2.79, 8.63, 7.77], [-1.18, 2.61, 8.6], [0.99, 11.71, 9.16], [1.84, 8.3, 9.39], [-1.36, 6.22, 9.64], [2.7, 10.51, 10.5], [-0.04, 8.71, 10.68], [2.69, 7.1, 10.56], [-0.03, 12.41, 10.58], [-4.12, 6.24, 11.5], [3.62, 7.87, 11.99], [-0.93, 4.35, 11.88], [1.36, 9.72, 12.36], [0.0, 7.07, 13.29], [-2.72, 5.3, 13.29], [0.0, 10.6, 13.29], [2.72, 8.83, 13.29], [-1.36, 2.65, 14.22], [0.93, 11.48, 14.65], [1.79, 7.95, 14.65], [-1.36, 6.18, 15.08], [-2.72, 3.53, 16.01], [0.0, 8.83, 16.01], [2.72, 7.07, 16.01], [0.0, 12.37, 16.01], [-4.08, 6.18, 16.94], [3.65, 7.95, 17.37], [-0.93, 4.42, 17.37], [1.36, 9.72, 17.8], [0.0, 7.07, 18.73], [-2.72, 5.3, 18.73], [0.0, 10.6, 18.73], [2.72, 8.83, 18.73], [-1.36, 2.65, 19.66], [0.95, 11.44, 20.1], [1.82, 7.88, 20.03], [-1.29, 6.32, 20.49], [2.67, 10.49, 21.5], [-0.01, 8.66, 21.4], [2.76, 7.06, 21.42], [0.05, 12.35, 21.45], [-4.01, 6.1, 22.39], [3.72, 8.21, 22.53], [-0.99, 4.41, 22.6], [1.21, 9.54, 23.39], [0.13, 7.34, 24.37], [-2.77, 5.17, 24.55], [-0.16, 10.5, 24.16], [2.83, 8.77, 24.03], [-1.59, 2.96, 24.88], [2.57, 7.33, 25.13], [2.49, 5.43, 49.08], [4.16, 6.49, 48.66], [-0.05, 4.73, 48.32], [0.65, 7.3, 48.38], [0.03, 2.66, 48.23], [1.22, 5.79, 48.13], [0.4, 0.59, 48.21], [2.43, 8.61, 48.01], [-1.14, 7.94, 47.45], [-1.87, 5.19, 47.36], [-0.43, 11.59, 46.77], [1.73, 5.62, 46.54], [-4.32, 7.4, 46.74], [2.3, 3.51, 46.37], [-3.79, 5.84, 46.67], [-3.04, 8.4, 46.54], [3.45, 6.67, 45.85], [2.33, 8.99, 45.85], [-0.05, 0.58, 45.61], [-1.33, 2.96, 45.39], [-0.16, 8.12, 45.06], [0.52, 10.68, 44.92], [-0.06, 5.99, 44.93], [1.09, 9.15, 44.8], [0.44, 3.88, 44.72], [-3.17, 5.38, 44.59], [-1.28, 11.29, 44.0], [-2.02, 8.46, 44.05], [-0.08, 0.2, 43.51], [1.69, 8.8, 43.31], [1.06, 3.6, 43.23], [2.25, 6.72, 43.09], [-3.83, 9.13, 43.11], [2.34, 4.59, 42.93], [-1.96, 2.65, 42.57], [-3.09, 4.95, 42.47], [-0.19, 3.83, 42.19], [-1.31, 6.12, 42.08], [-0.18, 11.26, 41.73], [-4.88, 6.73, 41.55], [-0.1, 9.13, 41.58], [1.1, 12.25, 41.43], [0.46, 7.05, 41.35], [-3.21, 8.6, 41.14], [4.16, 7.41, 40.67], [-2.0, 11.57, 40.61], [-0.08, 3.34, 40.14], [1.69, 11.94, 39.93], [1.06, 6.74, 39.86], [2.25, 9.86, 39.71], [1.6, 5.2, 39.74], [2.34, 7.73, 39.56], [-1.96, 5.79, 39.19], [-3.09, 8.09, 39.1], [-0.19, 6.97, 38.81], [-1.31, 9.26, 38.71], [-0.18, 0.27, 38.35], [0.56, 2.8, 38.17], [-0.1, 12.27, 38.2], [-4.34, 8.32, 38.05], [0.46, 10.19, 37.98], [2.23, 4.67, 37.77], [-1.28, 3.48, 37.29], [3.43, 7.64, 37.24], [-0.08, 6.48, 36.76], [-3.74, 8.01, 36.56], [1.06, 9.88, 36.48], [-3.18, 5.94, 36.33], [1.6, 8.34, 36.36], [2.34, 10.87, 36.18], [-1.96, 8.93, 35.81], [2.34, 4.17, 35.72], [-0.19, 10.11, 35.44], [-1.31, 12.4, 35.33], [-0.18, 3.41, 34.98], [0.56, 5.94, 34.79], [-0.1, 1.28, 34.83], [1.1, 4.4, 34.68], [0.46, 13.33, 34.6], [2.23, 7.81, 34.39], [-1.28, 6.62, 33.92], [-2.0, 3.72, 33.86], [-0.08, 9.62, 33.39], [1.69, 4.08, 33.18], [-4.37, 5.96, 33.1], [-3.18, 9.08, 32.96], [1.6, 11.48, 32.98], [-3.1, 6.94, 32.8], [3.47, 5.0, 32.44], [2.34, 7.31, 32.34], [-0.19, 13.25, 32.06], [4.12, 8.48, 31.96], [-0.18, 6.54, 31.6], [0.56, 9.08, 31.42], [-0.1, 4.42, 31.45], [1.1, 7.54, 31.3], [0.46, 2.34, 31.22], [2.23, 10.95, 31.01], [-1.25, 10.0, 30.54], [-1.95, 7.03, 30.63], [-0.06, 12.8, 29.96], [1.63, 7.25, 29.78], [1.12, 1.89, 29.77], [2.06, 5.12, 29.45], [-3.73, 7.45, 29.77], [-3.11, 10.03, 29.38], [3.38, 8.32, 29.21], [-3.03, 4.93, 27.02], [-0.08, 1.85, 28.67], [-1.84, 4.86, 29.0], [0.61, 10.13, 27.7], [-0.14, 12.64, 27.87], [-0.32, 8.21, 28.67], [0.83, 11.6, 27.07], [0.12, 6.92, 26.75], [-2.15, 7.11, 26.99], [3.86, 6.77, 26.77], [-2.15, 9.95, 27.21], [0.86, 1.17, 26.83], [0.46, 11.75, 25.41], [0.66, 5.36, 26.74], [1.77, 8.62, 26.72], [-0.01, 4.52, 27.91], [2.24, 5.03, 26.75], [-1.34, 2.88, 26.99], [0.21, 5.04, 25.13]], "largest_force_eV_per_A": 0.034}, "notes_on_the_results": {"warnings": ["The slab of CaGeN₂ carries a field, by which its levels are put 0.44 eV higher at the interface than in its middle. The values are less sure for that.", "Alone, the slab of CaGeN₂ has states deep in its gap, as a face that isn't fully reconstructed does. Its bare levels, the dipole and the work may therefore be far from a real surface's, and so may the line-up where the crystals hardly bond.", "The joined cell has next to no gap in r²SCAN, so the offsets depend on how the states there are filled.", "The joined cell has rearranged, moving an atom of O in Ag₄SiO₄ by 2.5 Å, and another search could end elsewhere.", "The calculated cell of Ag₄SiO₄ differs in shape from its measured one by over 5%, so the fit and the strains may not be the real crystal's."]}, "run_times": ["structure search with the learned potential PET-MAD and D3 (238 atoms): 619 s on 16 vCPUs (Intel Xeon).", "r²SCAN+rVV10 potentials and edges of a bulk crystal in our DFT code, 2 runs (8 to 18 atoms): 5 to 8 s each on 16 vCPUs (AMD EPYC).", "HSE06 band edges of a bulk crystal in our DFT code, 2 runs (8 to 18 atoms): 9 to 10 s each on 16 vCPUs (AMD EPYC, Intel Xeon).", "r²SCAN+rVV10 relaxation of a slab in our DFT code, 3 runs (112 to 238 atoms): 100 to 1,636 s each on 16 vCPUs (AMD EPYC, Intel Xeon).", "r²SCAN+rVV10 single point of a slab in our DFT code (238 atoms): 863 s on 60 vCPUs (Intel Xeon).", "r²SCAN+rVV10 single point of a slab in our DFT code, 2 runs (112 to 126 atoms): 271 to 295 s each on 16 vCPUs (Intel Xeon)."]}